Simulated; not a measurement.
{"formula": "Cu2O(SeO3)2", "space_group": "Pba2", "property": "band gap", "method": {"name": "HSE06, without phonons or spin–orbit coupling, but for the values that name the coupling", "program": "dft", "known_error": "In our tests on 80 compounds of Cu or Ag, HSE06 missed the measured gap by 0.35 eV on average, and was usually too narrow."}, "notes": ["Coordinates of k are in the reciprocal axes of the conventional cell.", "The remaining notes are on the crystal's structure and ground state.", "r²SCAN binds monovalent Cu in oxides too weakly against divalent Cu and the metal, by about 0.1 eV for each Cu atom in our test against measurement. So it makes Cu₂O unstable against CuO and Cu, though the real one is stable."], "structure": {"cell": {"a": 6.612, "b": 10.934, "c": 3.7}, "sites": [["Cu", "4c", 0.1839, 0.0654, 0], ["Se", "4c", 0.1012, 0.328, 0.2804], ["O", "2a", 0, 0, 0.6948], ["O", "4c", 0.0348, 0.2081, -0.0038], ["O", "4c", 0.1437, 0.6238, 0.3619], ["O", "4c", 0.1681, 0.426, 0.9408]], "relaxed_in": "r²SCAN+rVV10", "starting_structure": "a guess, made by putting other elements into another crystal's structure, and relaxing or resizing it with learned potentials"}, "values": {"band_gap_eV": 1.63, "gap_type": "direct", "valence_top_at": "zone-boundary point k = (0, 0, 0.5)", "conduction_bottom_at": "zone-boundary point k = (0, 0, 0.5)", "least_direct_gap_eV": 1.63, "band_gap_with_spin_orbit_eV": 1.63}, "ground_state": {"method": "r²SCAN+rVV10", "program": "dft", "energy_above_hull_meV_per_atom": 111, "band_gap_eV": 0.64, "magnetic_order": "none"}, "notes_on_the_results": {"notes": ["Spin–orbit coupling doesn't change the gap in r²SCAN on this structure, and so is taken not to change HSE06's."]}, "run_times": {"this_property": ["HSE06 single point with band energies (22 atoms, 64 k-points, bands at 2 k-points): 54 s on 16 vCPUs (AMD EPYC).", "r²SCAN single point, 2 runs (22 atoms): 13 s (36 k-points) and 32 s (150 k-points) on 4 vCPUs (AMD EPYC).", "r²SCAN single point with band energies, 3 runs (22 atoms, 135 k-points): from 14 s (bands at 17 k-points) to 27 s (bands at 119 k-points) on 16 vCPUs (AMD EPYC), summing to 56 s.", "r²SCAN+SOC single point with band energies (22 atoms, 60 k-points, with a search for the band edges over many further k-points): 78 s on 16 vCPUs (AMD EPYC).", "Together these used 53 vCPU-minutes.", "Of these, the runs added for a study of the band edges with spin–orbit coupling (methods run: r²SCAN, r²SCAN+SOC) used 39 vCPU-minutes.", "A calculation may also rest on runs that weren't added for it."]}}